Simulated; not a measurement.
{"formula": "Ba2Sc2Sb2P", "space_group": "I4/mmm", "property": "optical response and colour of a metal", "method": {"name": "r²SCAN+rVV10", "program": "dft", "known_error": "In our tests on 21 metals, its reflectance near 633 nm missed the measured one by 4 percentage points in the median, but by 19 to 28 in copper, TiN and AuAl₂, and in an earlier test by 38 in VN."}, "notes": ["The spectrum is that of independent particles, without local fields or spin–orbit coupling. The free electrons' damping isn't calculated, but taken as 0.1 eV. The transitions between bands are smeared by 0.1 eV, and their lifetimes, which would smooth peaks and dips, are left out.", "A reflectance is a flat surface's at normal incidence, and the colour is that of its mirror reflection in daylight. They and ε are means over polarisations. The film is free-standing and has that mean ε, and the sunlight is AM1.5G. The sphere is far smaller than the wavelength, and a value for a range is a mean over photon energy.", "The lowest plasmon is taken as the first energy at which ε₁ rises through zero with an ε₂ under 2, or under 5 if that zero is sharp. The strongest peak of energy loss can lie far higher. Over 8 eV ε₁ often grazes zero, so the plasmon can be many eV wide, and another zero could have counted. Its energy hasn't been tested against measurement."], "structure": {"cell": {"a": 4.961, "c": 17.604}, "sites": [["Ba", "4e", 0, 0, 0.1742], ["Sc", "4c", 0, 0.5, 0], ["Sb", "4e", 0, 0, 0.3834], ["P", "2a", 0, 0, 0]], "relaxed_in": "r²SCAN+rVV10", "starting_structure": "a calculated one from the Alexandria database"}, "values": {"unscreened_plasma_energy_of_free_electrons_eV": 2.02, "least_unscreened_plasma_energy_over_polarisations_eV": 1.24, "polarisation_of_plasmon_and_onset": "across c", "lowest_plasmon_eV": 10.61, "interband_onset_eV": null, "reflectance_percent": {"450 nm": 40, "550 nm": 38, "633 nm": 37, "650 nm": 37}, "permittivity_at_633_nm": {"ε1": 10, "ε2": 9.6}, "interband_ε2": {"0.5 eV": 19, "0.75 eV": 7.7, "1 eV": 4.7, "1.25 eV": 6.5, "1.5 eV": 6.7, "2 eV": 9.8, "3 eV": 12, "5 eV": 8.5}, "colour_CIELAB": {"L*": 68, "a*": 0, "b*": -2, "C*": 2}, "sunlight_absorbed_by_an_opaque_piece_percent": 64, "daylight_through_a_10_nm_film_percent": 37, "width_of_hyperbolic_range_eV": 0.0, "absorption_of_a_small_sphere_in_water_um2_per_um3": {"400 to 700 nm": 13, "700 to 1350 nm": 4.9}, "mean_interband_ε2_from_800_to_2500_nm": 7.8}, "ground_state": {"method": "r²SCAN+rVV10", "program": "dft", "energy_above_hull_meV_per_atom": 45, "magnetic_order": "none"}, "notes_on_the_results": {"notes": ["The free electrons' plasma energy is 2.02 eV (2.3 across c and 1.2 along c). The plasmon is given for light polarised across c, where the crystal conducts best. That polarisation's ε₁ first rises through zero at 0.80 eV, but with an ε₂ of 8.4 that is too damped to count as a plasmon. The lowest zero that is sharp, or has little loss, is the plasmon at 10.61 eV.", "Up to 8 eV, the mean ε₂ of the transitions between bands has a local peak of 12 at 2.9 eV. For light polarised across c, the ε₂ of the transitions between bands is already over 1 at 0.3 eV, the lowest energy that is looked at, so no onset is given. A clear window, in which it stays under 1 just above the plasmon, is looked for only where the plasmon lies under 5 eV.", "At 633 nm, depending on the polarisation, it reflects 36% across c and 39% along c, a contrast of 3 points.", "Between 0.5 and 5 eV, a small sphere of it in water absorbs with its most prominent peak at 0.78 eV, where its cross-section for each volume is 8.4 μm² per μm³ and ε is −0.82 + 8.7i for the polarisation that absorbs most. By 5 eV that cross-section has risen further, to 57. The sphere's plasmon needs ε₁ near −3.5 and a small ε₂.", "From 4.36 eV to 5.01 eV, ε₁ is negative for one polarisation and positive for another, and that is the widest of several such stretches. But to count as hyperbolic it has to be larger in size than ε₂ in both, and no such range is 0.05 eV wide. Within that stretch it comes nearest at 4.94 eV, where ε is 1.4 + 8.9i across c and −1.1 + 7.0i along c."]}, "run_times": {"this_property": ["r²SCAN+rVV10 single point with independent-particle optics (7 atoms, 288 k-points, 144-point k-mesh for the optics, 120 bands, k·p interpolation between the k-points): 36 s on 4 vCPUs (AMD EPYC)."]}}